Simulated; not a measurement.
{"formula": "Cu3ZnW4O16", "space_group": "P1", "property": "band gap and magnetic moments under pressure", "method": {"name": "r²SCAN, from cells of slightly less and more volume with the shape and atoms relaxed, at 0 K", "program": "dft", "known_error": "In our tests of r²SCAN on nine mostly stiff crystals without moments, the gap's dE/d ln V was on average 1.0 eV from the measured one and its dE/dP 7 meV per GPa, though a soft crystal's error per GPa can be many times that, and those tests say nothing of a magnet's slopes."}, "notes": ["The slopes leave out spin–orbit coupling, which can change them.", "The remaining notes are on the crystal's structure and ground state.", "r²SCAN can choose the wrong magnetic order, or give one to a crystal that really has none."], "caution": "Some of these results are doubtful; see the notes after them.", "structure": {"cell": {"a": 4.697, "b": 4.877, "c": 11.68, "alpha": 88.34, "beta": 83.64, "gamma": 87.63}, "sites": [["Cu", "1a", 0, 0, 0], ["Cu", "1a", 0.0041, 0.4908, 0.8417], ["Cu", "1a", 0.9867, 0.9935, 0.5019], ["Zn", "1a", 0.9829, 0.4792, 0.3288], ["W", "1a", 0.47, 0.4955, 0.5837], ["W", "1a", 0.4933, 0.5085, 0.0843], ["W", "1a", 0.5155, 0.9894, 0.7581], ["W", "1a", 0.512, -0.0034, 0.2609], ["O", "1a", 0.2338, 0.1486, 0.8623], ["O", "1a", 0.2319, 0.145, 0.3643], ["O", "1a", 0.2355, 0.664, 0.4923], ["O", "1a", 0.2566, 0.6777, 0.995], ["O", "1a", 0.2733, 0.1885, 0.6268], ["O", "1a", 0.279, 0.6717, 0.7306], ["O", "1a", 0.2887, 0.6858, 0.2293], ["O", "1a", 0.2923, 0.2024, 0.1276], ["O", "1a", 0.7112, 0.2966, 0.7184], ["O", "1a", 0.7045, 0.8136, 0.6119], ["O", "1a", 0.7223, 0.3092, 0.2225], ["O", "1a", 0.7252, 0.822, 0.1136], ["O", "1a", 0.7442, 0.8271, 0.3512], ["O", "1a", 0.7503, 0.8153, 0.8476], ["O", "1a", 0.7537, 0.3349, 0.4844], ["O", "1a", 0.7716, 0.3439, 0.9823]], "relaxed_in": "r²SCAN", "starting_structure": "a calculated one from the Materials Project"}, "values": {"gap_slope_with_pressure_meV_per_GPa": null, "gap_slope_with_log_volume_eV": null, "least_direct_gap_slope_with_log_volume_eV": null, "log_moment_slope_with_log_volume": 0.13, "hydrostatic_bulk_modulus_GPa": 98.0}, "ground_state": {"method": "r²SCAN", "program": "dft", "energy_above_hull_meV_per_atom": 7, "band_gap_eV": 1.08, "band_gap_with_spin_orbit_eV": 1.08, "magnetic_order": "antiferromagnetic"}, "notes_on_the_results": {"notes": ["With 2% less and more volume (steps of 0.02 in ln V), and the shape and atoms relaxed, in the same magnetic order, the pressure changes by +2.21 and −1.71 GPa, which is a bulk modulus of 98.0 GPa. Each 1% of volume changes a by 0.46%, b by 0.13% and c by 0.52%, and the angles too.", "The r²SCAN gap changes by −131 meV when squeezed and by +114 meV when stretched. Those make no single slope. The squeezed side alone gives a dE/d ln V of 6.55 eV and the stretched side 5.71, and neither counts as a result.", "The least direct gap is given no slope, since the cell folds the bands of a smaller one.", "The integral of the spin density's size, which is 0.13 μB per atom, changes by −0.24% when squeezed and by +0.27% when stretched, so d ln m/d ln V is 0.13.", "The remaining notes are on the crystal's structure and ground state.", "Without a U, the gap in r²SCAN of a compound with moments on an open d shell can be several times too narrow."]}, "run_times": {"this_property": ["r²SCAN relaxation in a fixed cell, 11 runs (48 atoms, 84 k-points, spin-polarised): from 2.5 min (1 step) to 11 min (9 steps) on 16 vCPUs (AMD EPYC), summing to 73 min.", "r²SCAN single point with band energies, 3 runs (48 atoms, 84 k-points, spin-polarised): from 1.7 min (bands at 47 k-points) to 2.8 min (bands at 48 k-points) on 16 vCPUs (AMD EPYC), summing to 7.2 min.", "Together these used 21 vCPU-hours."]}}